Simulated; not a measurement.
{"formula": "MgGa2Te2Se2", "space_group": "P1", "property": "band gap under pressure", "method": {"name": "r²SCAN+rVV10, from cells of slightly less and more volume with the shape and atoms relaxed, at 0 K", "program": "dft", "known_error": "In our tests of r²SCAN on nine mostly stiff crystals without moments, the gap's dE/d ln V was on average 1.0 eV from the measured one and its dE/dP 7 meV per GPa, though a soft crystal's error per GPa can be many times that."}, "notes": ["The slopes leave out spin–orbit coupling, which can change them.", "The remaining notes are on the crystal's structure and ground state.", "The gap in r²SCAN+rVV10 is typically 20 to 30% too narrow, by our tests.", "With spin–orbit coupling a gap in r²SCAN+rVV10 is usually too narrow, so it needn't be nearer the real one than the gap without."], "structure": {"cell": {"a": 5.917, "b": 5.981, "c": 6.946, "alpha": 114.32, "beta": 114.44, "gamma": 90.2}, "sites": [["Mg", "1a", 0, 0, 0], ["Ga", "1a", 0.2718, 0.7746, 0.497], ["Ga", "1a", 0.4998, 0.5415, 0.995], ["Te", "1a", 0.1136, 0.16, 0.7195], ["Te", "1a", 0.8678, 0.4167, 0.2758], ["Se", "1a", 0.4026, 0.8986, 0.2599], ["Se", "1a", 0.613, 0.6293, 0.7308]], "relaxed_in": "r²SCAN+rVV10", "starting_structure": "a calculated one from the Open Quantum Materials Database"}, "values": {"gap_slope_with_pressure_meV_per_GPa": 80.6, "gap_slope_with_log_volume_eV": -2.79, "least_direct_gap_slope_with_log_volume_eV": -2.87, "hydrostatic_bulk_modulus_GPa": 34.6}, "ground_state": {"method": "r²SCAN+rVV10", "program": "dft", "energy_above_hull_meV_per_atom": 37, "band_gap_eV": 2.1, "band_gap_with_spin_orbit_eV": 1.96, "magnetic_order": "none"}, "notes_on_the_results": {"notes": ["With 2% less and more volume (steps of 0.02 in ln V), and the shape and atoms relaxed, the pressure changes by +0.72 and −0.66 GPa, which is a bulk modulus of 34.6 GPa. Each 1% of volume changes a by 0.37%, b by 0.41% and c by 0.23%, and the angles too.", "The r²SCAN+rVV10 gap changes by +53 meV when squeezed and by −58 meV when stretched, so dE/d ln V is −2.79 eV and dE/dP is 80.6 meV per GPa.", "The least direct gap changes by +55 meV when squeezed and by −60 meV when stretched, so its dE/d ln V is −2.87 eV and its dE/dP is 83.0 meV per GPa."]}, "run_times": {"this_property": ["r²SCAN+rVV10 relaxation in a fixed cell, 9 runs (7 atoms, 240 k-points): from 20 s (3 steps) to 58 s (5 steps) on 16 vCPUs, summing to 4.9 min.", "r²SCAN+rVV10 single point with band energies, 3 runs (7 atoms, bands at 97 k-points): from 6 s (60 k-points) to 17 s (4×4×4 k-mesh) on 16 vCPUs, summing to 40 s.", "Together these used 89 vCPU-minutes."]}}